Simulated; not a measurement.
{"property": "adsorption energy", "adsorbate": "TaI5", "adsorbate_name": "tantalum pentaiodide", "adsorbate_formula": "I5Ta", "surface": "bare Cu(111)", "series": ["Adsorption of compounds of Ta on bare Cu(111), changing the ligands", "Adsorption of TaI5 on the metals, nitrides and oxides that meet in selective deposition, changing the surface"], "definition": "The energy of the slab with one adsorbate, less those of the relaxed clean slab and the free adsorbate, so that a negative one means binding. It has no zero-point, thermal or spin–orbit term.", "method": "Plane-wave PAW DFT, with a dipole correction and Gaussian smearing of 0.2 eV, extrapolated to none. r²SCAN+rVV10 relaxed the slabs at a cutoff of 570 eV with a shifted 2×2 mesh, and their energies are single points with a shifted 4×4 mesh. rev-vdW-DF2 and vdW-DF2 each relaxed the lowest structure and its references again, with no search of its own (so a looser form may be lower in it) and with the slab scaled to its own lattice, at 510 eV (570 for vdW-DF2). The free adsorbate is in a box, at Γ with 0.01 eV of smearing. The DFT code's cutoffs are the middle of a smooth edge, and its single points have its search for lower electronic states. The slab's runs have no spin.", "slab": "The slab was cut from the bulk crystal, with 4 atomic layers. The lowest 2 are held at the bulk's places. Its cell has 64 Cu, and one adsorbate on one side, which is 1.14 per nm².", "search": "The learned potential PET-MAD with D3 and another learned potential proposed poses from 208 starts and 48 further moves. DFT took a few steps in 10 trials, and went on to relax 2. The search was for the whole molecule, and didn't look for its reactions, whose products may lie much lower. Starts were put in contact, so a barrier may lie between the gas and a structure here.", "known_errors": "Against 16 measured energies of NH₃ and small organic molecules on Cu, Ag, Au and Pt, r²SCAN+rVV10 failed our check. It missed them by 0.22 eV on average (31% of their mean), always binding too strongly, and changes between like cases by 0.22 eV (42%). The other methods' errors in the energies were 11% in rev-vdW-DF2, 34% in vdW-DF2 and 55% in RPBE (4 cases). None of those adsorbates had Ta. Against the RPA on its own structures, on Cu, Ru, Mo and TiN, r²SCAN+rVV10 bound molecules more strongly by 0.42 eV on average (44%, in 38 cases), and atoms and radicals by 0.45 eV (12%, in 17). rev-vdW-DF2 did so by 21% and 13%. In 70 random cases, two searches that were at least as thorough as this one differed by over 0.05 eV in five (by up to 1.2 eV, or about 50%), and in a sixth only one of them found a minimum with the molecule whole. So a lower structure is missed in a few per cent or more. In 25 cases, 1.3 to 2 times the area moved the energy by 0.02 eV on average (1%), and 0.19 at most. On ten metallic faces two more held layers moved CO's and O's energies by 0.06 eV on average (2%), and by 0.13 at most.", "adsorption_energy_eV": {"r²SCAN+rVV10": -4.0, "rev-vdW-DF2": -3.23, "vdW-DF2": -1.16}, "agreement": "The 3 functionals agree on the sign. They span 2.84 eV, or 71% of r²SCAN+rVV10's value.", "log10_of_the_desorption_rate_per_s": {"about": "Only an estimate, which takes the binding energy for the barrier. Its prefactor of 1e16 per second is assumed, and could be off by two or three powers of ten. Each 0.1 eV of error in the energy is about another, and r²SCAN+rVV10 mostly binds too strongly, so the true rate is probably higher, and may lie outside the range. A reaction may come first.", "150 °C": {"r²SCAN+rVV10": -32, "range_over_the_functionals": [-32, 2]}, "300 °C": {"r²SCAN+rVV10": -19, "range_over_the_functionals": [-19, 6]}}, "in_r²SCAN+rVV10": {"geometry": {"about": "A bond here is a distance within 0.4 Å of the sum of two covalent radii, or 0.3 Å with H.", "binding": "Its Ta is bonded to 3 Cu of the surface; 3 of its I are each bonded to 2 Cu of the surface; 1 of its I is bonded to 3 Cu of the surface.", "bonds_to_the_surface": {"adsorbate Ta (which had bonds to 5 I) to surface Cu": {"ang": [2.51, 2.74, 2.8], "bond_index_ICOBI": [0.41, 0.28, 0.25]}, "adsorbate I (which had bonds to 1 Ta) to surface Cu": {"ang": [2.66, 2.69, 2.7, 2.71, 2.73, 2.76, 2.81, 2.85, 2.88], "bond_index_ICOBI": [0.13, 0.14, 0.12, 0.14, 0.15, 0.14, 0.13, 0.12, 0.11]}}, "height_of_its_lowest_Ta_over_the_outermost_Cu_ang": 2.17, "its_most_changed_bonds_free_and_adsorbed_ang": {"I–Ta": [[2.646, 2.904], [2.646, 2.874], [2.706, 2.884], [2.706, 2.863]]}, "largest_move_in_the_slab_but_for_H_ang": {"Cu": 0.13}, "shortest_distance_to_its_periodic_images_ang": 4.64}, "parts_of_the_energy_eV": {"straining_the_slab": 0.1, "straining_the_adsorbate": 2.29, "between_its_periodic_images_without_the_slab": -0.09, "joining_the_two_in_those_shapes": -6.3}, "rVV10's_term_within_the_whole_eV": -1.25, "bader_charges_e": {"net_on_the_adsorbate's_atoms": -0.33, "at_its_closest_bonds_before_and_after": {"adsorbate Ta (which had bonds to 5 I)": [1.9, 1.54], "adsorbate I (which had bonds to 1 Ta)": [-0.41, -0.35], "surface Cu": [-0.03, -0.2]}}, "dipole_of_the_free_adsorbate_debye": 0.01, "work_function_clean_and_covered_eV": [4.93, 5.01], "d_band_centre_of_the_clean_site_from_the_fermi_level_eV": {"Cu": -2.6}, "vibrations": {"about": "Harmonic and unscaled. The slab is fixed but for atoms bonded to the adsorbate (unless 6.5 or more times as heavy as their partner), so some modes are partly the slab's. The zero-point change is with all of it fixed. The adsorbed list has only modes with over 12% of their kinetic energy on the adsorbate, so it may lack the Cu–Ta and Cu–I stretching against the surface, in which mostly the slab's lighter atom moves. Modes against the surface are rough, and those under 100 cm⁻¹ aren't listed.", "free_per_cm": [213, 212, 192, 172, 132], "adsorbed_per_cm": [161, 158, 150, 116, 111, 100], "change_of_zero_point_energy_on_adsorption_eV": 0.0}, "structure": {"about": "In Å, from the slab's nearest atom, with z along the outward normal.", "cell_ang": [[10.07, 0.0, 0.0], [-5.035, 8.721, 0.0], [0.0, 0.0, 27.0]], "adsorbate": ["Ta -0.90 -0.40 2.32", "I -3.64 0.55 2.52", "I -0.02 2.34 2.58", "I -0.93 -0.35 5.09", "I 1.86 -1.17 2.60", "I -1.76 -3.11 2.61"], "nearest_atoms_of_the_slab": ["Cu 0.00 0.00 0.00", "Cu -1.26 -2.16 0.17", "Cu 1.25 -2.19 0.18", "Cu -2.50 0.00 0.13", "Cu -1.26 2.17 0.18", "Cu 1.27 2.18 0.18", "Cu 2.53 0.00 0.19", "Cu -5.04 -0.02 0.17", "Cu -2.52 -4.36 0.17", "Cu -3.80 2.19 0.17", "Cu -0.02 4.36 0.13", "Cu 0.00 -4.38 0.13", "Cu 3.77 -2.21 0.12", "Cu -3.80 -2.20 0.11"]}}, "as_the_other_functionals_relaxed_it": {"rev-vdW-DF2": {"lattice_longer_by_percent": 1.3, "binding": "Its Ta is bonded to 4 Cu of the surface; 3 of its I are each bonded to 2 Cu of the surface; 1 of its I is bonded to 3 Cu of the surface.", "bond_from_its_Ta_to_Cu_ang": 2.56}, "vdW-DF2": {"lattice_longer_by_percent": 5.4, "binding": "Its Ta is bonded to 3 Cu of the surface; 3 of its I are each bonded to 1 Cu of the surface; 1 of its I is bonded to 3 Cu of the surface.", "bond_from_its_Ta_to_Cu_ang": 2.85}}, "orbital_levels_from_the_vacuum_eV": {"about": "An empty level within 1.2 eV of the vacuum is left out.", "r²SCAN+rVV10": {"free_adsorbate": {"highest_filled": -6.48, "lowest_empty": -4.44}}}, "runs_below": "They are those on the slab with its adsorbate, and any that ran out of memory. The references' had like inputs, and are left out with their warnings. The first steps were stopped after six on purpose, which the DFT code can call a failure.", "run_times": ["relaxations with a learned potential, and not DFT (70 atoms): 31 s on one shared H100.", "search for poses with the learned potential PET-MAD-S 1.6.0 and D3 (70 atoms): 954 s on 16 vCPUs (AMD EPYC).", "r²SCAN+rVV10 first steps from several poses in the DFT code, 3 runs (70 atoms): 482 to 1,045 s each on 8 vCPUs (AMD EPYC).", "r²SCAN+rVV10 relaxation (70 atoms): 289 s on 8 vCPUs (AMD EPYC).", "r²SCAN+rVV10 forces at displaced structures, for vibrations, in the DFT code (70 atoms): 7,973 s on 8 vCPUs (AMD EPYC).", "r²SCAN+rVV10 single point (70 atoms): 455 s on 16 vCPUs (AMD EPYC).", "rev-vdW-DF2 relaxation (70 atoms): 126 s on 8 vCPUs (AMD EPYC).", "rev-vdW-DF2 single point (70 atoms): 79 s on 16 vCPUs (AMD EPYC).", "vdW-DF2 relaxation (70 atoms): 339 s on 8 vCPUs (AMD EPYC).", "vdW-DF2 single point (70 atoms): 92 s on 16 vCPUs (AMD EPYC)."]}